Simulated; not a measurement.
{"formula": "BaCr2Nb2O11", "space_group": "C2", "property": "altermagnetism and spin splitting", "method": {"name": "r²SCAN+U (U = 1 eV on Cr)", "program": "dft", "known_error": "Its classing of a given order agreed with a second analysis for all 137 antiferromagnets in our tests, so it is as sure as the calculated order and structure."}, "notes": ["In the calculated order, spins are opposed in all of the Cr–Cr pairs at 4.83 Å and in none at 4.87 Å. The real crystal's pattern can be another.", "The remaining notes are on the crystal's structure and ground state.", "r²SCAN+U can choose the wrong magnetic order, or give one to a crystal that really has none.", "With a U, an order of the d orbitals can distort a crystal far more than it really does."], "values": {"is_altermagnet": false, "largest_spin_moment_within_a_sphere_μB": 0.72, "best_other_order_less_best_altermagnet_meV_per_magnetic_atom": -3.4}, "structure": {"cell": {"a": 9.492, "b": 5.502, "c": 9.954, "beta": 108.29}, "sites": [["Ba", "2a", 0, 0, 0], ["Cr", "4c", 0.105, 0.5207, 0.8062], ["Nb", "4c", 0.1288, 0.015, 0.3947], ["O", "2b", 0, 0.0994, 0.5], ["O", "4c", 0.003, 0.2719, 0.2351], ["O", "4c", 0.0082, 0.7819, 0.7314], ["O", "4c", 0.1642, 0.5748, 0.9755], ["O", "4c", 0.2386, 0.7896, 0.5204], ["O", "4c", 0.242, 0.9886, 0.2499]], "relaxed_in": "r²SCAN+U (U = 1 eV on Cr)", "starting_structure": "a calculated one from the Open Quantum Materials Database"}, "ground_state": {"method": "r²SCAN+U", "program": "dft", "energy_above_hull_meV_per_atom": 96, "magnetic_order": "antiferromagnetic"}, "notes_on_the_results": {"notes": ["It isn't an altermagnet, since a translation takes one spin's atoms to the other's, which makes the two spins' bands the same at every k-point. Of the orders that were searched, the best altermagnet lies 3.4 meV per Cr higher. That compares the best order of each sort on the structure and k-points of the search's rougher runs, and so leaves out what each gains by relaxing.", "The remaining notes are on the crystal's structure and ground state.", "The crystal's relaxation began in space group R-3m with 16 atoms in the primitive cell, and didn't keep that symmetry.", "In our tests on oxides of tetravalent or pentavalent Cr, so narrow a gap in r²SCAN with a U was typically a quarter of HSE06's. So it may be several times too narrow, though the only one that we could set against measurement was too wide."]}}